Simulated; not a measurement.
{"formula": "Ca2Ir3PdSn4", "space_group": "P-4m2", "property": "Mössbauer parameters", "of": {"nucleus": "193Ir"}, "method": {"name": "r²SCAN", "program": "dft", "known_error": "These runs use's own PAW data, which differ from the ground state's."}, "notes": ["Spin–orbit coupling is left out, which can move the gradients at and beside Ir and Sn. In our tests it moved some heavy elements' by next to nothing, and Bi's in Bi₂Se₃ by over half."], "caution": "Some of these results are doubtful; see the notes after them.", "values": {"sites": {"Ir1": {"isomer_shift_mm_per_s": -0.42, "quadrupole_splitting_mm_per_s": null}, "Ir2": {"isomer_shift_mm_per_s": 0.41, "quadrupole_splitting_mm_per_s": -1.13, "Vzz_1e21_V_per_m2": -7.32, "asymmetry": 0.03, "Vzz_axis": "along c (towards a neighbouring Sn)"}}, "mean_isomer_shift_mm_per_s": 0.13}, "structure": {"cell": {"a": 4.463, "c": 10.887}, "sites": [["Ca", "2g", 0, 0.5, 0.2475], ["Ir", "1a", 0, 0, 0], ["Ir", "2g", 0, 0.5, 0.6325], ["Pd", "1b", 0.5, 0.5, 0], ["Sn", "1c", 0.5, 0.5, 0.5], ["Sn", "1d", 0, 0, 0.5], ["Sn", "2g", 0, 0.5, 0.8701]], "relaxed_in": "r²SCAN", "starting_structure": "a calculated one from the Alexandria database"}, "ground_state": {"method": "r²SCAN", "program": "dft", "energy_above_hull_meV_per_atom": 40, "magnetic_order": "none"}, "notes_on_the_results": {"notes": ["The parameters are for atoms at rest. Velocities are for the γ ray of 73 keV. The splitting has the sign of eQVzz, for the ground level's tabulated quadrupole moment Q of +751 mb (Stone, IAEA, INDC(NDS)-0833, 2021). A site's number counts its element's sites in the structure's order.", "At Ir1 the calculation gives a quadrupole splitting of +0.02 mm/s, from Vzz = +0.134 along c and η = 0 (a coarser mesh of k-points changes it by 0.05 mm/s), with Vzz in 10²¹ V/m². The mesh changes the quadrupole splitting by more than its size, so it isn't given as a value.", "By Löwdin's projections in the DFT code, Ir1's d orbitals hold 8.25 electrons, and dxy + dx²−y² − (dxz + dyz)/2 − dz² is −0.17, with z along the axis of Vzz; Ir2's d orbitals hold 8.30 electrons, and dxy + dx²−y² − (dxz + dyz)/2 − dz² is +0.02, with z along the axis of Vzz. These counts move charge from anions to cations, so they compare only between sites with like neighbours, and to about 0.03 electron. A positive imbalance makes Vzz more positive, but uneven p orbitals, which aren't counted, often outweigh it.", "The isomer shift is against Ir metal, from the density at the nucleus by a straight line that is fitted to the measured shifts of 7 sites. So few sites make the known error itself unsure, and five of them are complex ions, which we calculated in salts of our own choice."]}, "run_times": {"this_property": ["r²SCAN single point with electric field gradients (10 atoms, 1,960 k-points): 95 s on 4 vCPUs (Intel Xeon).", "r²SCAN single point with electric field gradients on a coarser k-mesh as a check (10 atoms, 784 k-points): 1.9 min on 4 vCPUs (Intel Xeon).", "r²SCAN single point (10 atoms, 384 k-points): 51 s on 4 vCPUs (AMD EPYC).", "Together these used 17 vCPU-minutes."]}}